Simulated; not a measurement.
{"formula": "Ca3Ga3Ge3O14", "space_group": "P321", "property": "surface energy and work function", "of": {"face": "(1 0 -1 1)", "terminations": ["2 O, with Ga at 0.22 Å beneath it as cut", "Ca, with O at 0.16 Å beneath it as cut"]}, "method": {"name": "r²SCAN on a slab", "program": "dft", "known_error": "In our r²SCAN tests on four faces of Fe and Ni, work functions were 0.25 to 1.0 eV too low, and Fe's mean surface energy matched measurement; other magnets' are untested."}, "notes": ["The slab was started in the crystal's magnetic order, and no other was tried at the face.", "The surface stress is rough: in our test on one face of a metal, it went from 0.8 to 1.9 N/m with the mesh and the thickness.", "The cut breaks 12.8 Ca–O (2.36 to 2.84 Å), 2.8 Ga–O (1.83 Å) and 2.8 Ge–O (1.76 to 1.90 Å) bonds per nm², for the two new faces together.", "The slab's two sides differ, so its energy and stress are their means, and any pair of numbers is in the order of the terminations.", "The slab is bare and stoichiometric. A learned potential (PET-OMat) chose its cut and starting positions, from which r²SCAN relaxed it, with its middle held. A reconstruction may have been missed, and no other thickness was tried.", "The remaining notes are on the crystal's structure and ground state.", "Without a U, r²SCAN can turn an insulating oxide or halide with moments into a metal.", "r²SCAN can give a metal moments that are too large, or that the real one lacks, and can choose the wrong order."], "caution": "Some of these results are doubtful; see the notes after them.", "values": {"mean_surface_energy_J_per_m2": 0.9, "work_function_eV": [6.27, 4.43], "mean_tensile_surface_stress_averaged_over_directions_N_per_m": 0.8, "outer_atoms_move_out_from_slab_middle_A": [{"O": {"least": -0.01, "greatest": 0.15}}, {"Ca": -0.53}]}, "structure": {"cell": {"a": 8.138, "c": 4.973}, "sites": [["Ca", "3e", 0.4197, 0, 0], ["Ga", "3f", 0.7572, 0, 0.5], ["Ge", "1a", 0, 0, 0], ["Ge", "2d", "1/3", "2/3", 0.4568], ["O", "2d", "1/3", "2/3", 0.802], ["O", "6g", 0.0782, 0.2138, 0.7708], ["O", "6g", 0.1476, 0.6839, 0.3026]], "relaxed_in": "r²SCAN", "starting_structure": "a calculated one from the Materials Project", "slab": {"atoms": 69, "thickness_A": 12.2, "surface_cell": {"a": 8.14, "b": 9.54, "gamma": 64.7}}}, "ground_state": {"method": "r²SCAN", "program": "dft", "energy_above_hull_meV_per_atom": 97, "magnetic_order": "ferromagnetic"}, "notes_on_the_results": {"notes": ["Relaxing forms new O–O bonds of 1.24 Å.", "It moves O atoms by up to 2.3 Å, so the values are of a face that has rearranged, and may no longer end as it was cut.", "The slab has a gap of 0.11 eV, at whose middle the Fermi level is taken.", "Another cut of this face gives 0.88 J/m², as the mean of its two sides.", "The remaining notes are on the crystal's structure and ground state.", "The ground state's Fermi level lies about 0.2 eV below a gap of about 3.9 eV, with 1 hole between them for every 23 atoms. A functional without exact exchange, or a high symmetry, can spread out a carrier that the real crystal traps."]}, "run_times": {"this_property": ["The learned potential PET-OMat, first guess at the structure, which DFT may not use (23 atoms): 15 s on 4 vCPUs (AMD EPYC).", "The learned potential PET-OMat, screening and relaxations of candidate slabs, 5 runs: from 2.1 min (at most 96 atoms, 1 face) to 8.1 min (at most 96 atoms, 9 faces) on 16 vCPUs (AMD EPYC), summing to 22 min.", "r²SCAN relaxation in a fixed cell, 4 runs (spin-polarised, cell with vacuum): from 1.7 min (46 atoms, 40 k-points, 6 steps) to 25 min (69 atoms, 20 k-points, 15 steps) on 16 vCPUs, summing to 53 min.", "r²SCAN single point, 7 runs (spin-polarised): from 65 s (23 atoms, 704 k-points) to 12 min (69 atoms, 42 k-points, cell with vacuum) on 16 vCPUs, summing to 45 min.", "r²SCAN single point with band energies, 2 runs (69 atoms, 42 k-points, bands at 17 k-points, spin-polarised, cell with vacuum): 4.6 to 20 min each on 16 vCPUs.", "Together these used 38 vCPU-hours.", "These runs were for 4 cuts of its faces together."]}}